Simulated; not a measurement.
{"formula": "CaLa2Ni9", "space_group": "R-3m", "property": "electric field gradients and quadrupole couplings", "method": {"name": "r²SCAN", "program": "our DFT code", "known_error": "In our tests on 74 crystals, none a known magnet or with a U, 83 quadrupole couplings lay typically 10% from the measured ones, but small ones can be far off, and in four salts with nearly degenerate d orbitals Fe's Mössbauer splittings were mostly 1.6 to 3 times too large."}, "notes": ["The gradients are for atoms at rest. Vzz is the tensor's principal value of largest size. A coupling is the size of eQVzz/h, for the isotope's tabulated quadrupole moment Q (Stone, IAEA, INDC(NDS)-0833, 2021). A site's number counts its element's sites in the structure's order.", "The gradients are those of the magnetic state, whose order, uneven filling of the orbitals or slight distortion can give a site a gradient or an asymmetry that the structure's symmetry forbids. Where it makes a site's atoms differ, the largest is given. An NQR line leaves out the hyperfine field of that order, which would split it."], "caution": "Some of these results are doubtful; see the notes after them.", "values": {"sites": {"Ca": {"Vzz_1e21_V_per_m2": 3.83, "asymmetry": 0.0, "isotope": "43Ca", "quadrupole_coupling_size_MHz": 3.78, "highest_NQR_line_MHz": 0.81}, "La": {"Vzz_1e21_V_per_m2": -2.82, "asymmetry": 0.0, "Vzz_axis": "along c", "isotope": "139La", "quadrupole_coupling_size_MHz": 14.0, "highest_NQR_line_MHz": 3.01}, "Ni1": {"Vzz_1e21_V_per_m2": -5.01, "asymmetry": 0.0, "isotope": "61Ni", "quadrupole_coupling_size_MHz": 19.6, "highest_NQR_line_MHz": 9.82}, "Ni2": {"Vzz_1e21_V_per_m2": 1.61, "asymmetry": 0.0, "isotope": "61Ni", "quadrupole_coupling_size_MHz": 6.32, "highest_NQR_line_MHz": 3.16}, "Ni3": {"Vzz_1e21_V_per_m2": -2.84, "asymmetry": 0.53, "isotope": "61Ni", "quadrupole_coupling_size_MHz": 11.1, "highest_NQR_line_MHz": 5.83}}}, "structure": {"cell": {"a": 4.984, "c": 24.682}, "sites": [["Ca", "3a", 0, 0, 0], ["La", "6c", 0, 0, 0.1363], ["Ni", "3b", 0, 0, 0.5], ["Ni", "6c", 0, 0, 0.3324], ["Ni", "18h", 0.1661, 0.8339, 0.4119]], "relaxed_in": "r²SCAN", "starting_structure": "a calculated one from the Open Quantum Materials Database"}, "ground_state": {"method": "r²SCAN", "program": "our DFT code", "energy_above_hull_meV_per_atom": 21, "magnetic_order": "ferromagnetic", "kind_of_order_is_decided_in_this_method": false}, "notes_on_the_results": {"notes": ["The gradient at Ni1, Ni2 and Ni3 is less sure than the known error says. In our repeats of gradients over 0.3 × 10²¹ V/m² that passed our other checks, our DFT code's and VASP's sizes differed by over a quarter at 17 of 48 sites of Ni and 12 of 44 of Ir, against 4% of all others.", "At Ca, Ni1, Ni2 and Ni3, a coarser mesh of k-points may change the gradient by up to a quarter, or by 0.04 × 10²¹ V/m² where it is small.", "The remaining notes are on the crystal's structure and ground state.", "Another structure of this formula, one built by analogy with a form of La₂MgNi₉, in space group R3m, lies 17 meV per atom below the crystal.", "The magnetic order is undecided, since the lowest states are too close to rank with confidence. DFT often gives a metal weak moments that the real one lacks, so this one's may not be real."]}, "run_times": {"this_property": ["Our DFT code, r²SCAN single point with electric field gradients, 2 runs (12 atoms, spin-polarised): 56 s (500 k-points) and 94 s (1,323 k-points) on 16 vCPUs (Intel Xeon)."]}}